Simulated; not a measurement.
{"formula": "Mg7Zn3", "space_group": "P6_3mc", "property": "orbital make-up of the electronic states", "method": {"name": "r²SCAN, with Löwdin's projections of the states", "program": "our DFT code", "known_error": "In our tests on 61 crystals, our DFT code and VASP agreed within 0.05 eV on a centre and 1 point on a share nine times in ten, but another choice of orbitals often changes a share by 10 to 60% of itself, and typically moves a centre by 0.1 eV, or by 0.3 for an early metal's d and 0.7 for a metal's p."}, "notes": ["Our DFT code projects the states on free atoms' orbitals, made orthogonal by Löwdin's method, and our own script averages over energy, so counts and shares are approximate.", "A shell's centre is the mean energy of the middle 80% of its filled states, over all its element's atoms, and its marks are the means around their 10% and 90% points. Its count includes its share of the bonds, so a formally empty shell has one too.", "In our tests against measurement (in arXiv:1505.05245 and arXiv:2007.11150), r²SCAN put the d states of Zn and Cd 1.6 to 3.2 eV too high.", "Energies are from the Fermi level, and states are counted down to −17 eV. A shell may have gaps between its marks, so its centre is a mean and needn't be a level. Weight in a distant band can pull a mark far out, and the centre too.", "Densities of states are of both spins, and are converged to about 5%, except beside narrow peaks and in dips. Those at the Fermi level are averaged over about 0.1 eV, so beside a steep edge they take in its tail."], "caution": "Some of these results are doubtful; see the notes after them.", "values": {"filled_shells": {"Zn 3d": {"electrons_per_atom": 10.0, "centre_eV": -7.6, "lower_mark_eV": -7.8, "upper_mark_eV": -7.4}}, "states_at_the_fermi_level_per_eV_per_atom": 0.31, "mean_states_per_eV_per_atom_in_ranges_from_the_fermi_level": {"−1.5 to 0 eV": 0.37, "−0.3 to 0 eV": 0.36, "0 to 0.3 eV": 0.31, "0 to 1.5 eV": 0.33}, "shares_at_the_fermi_level_percent": {"the rest": 100}, "states_at_the_fermi_level_per_eV_per_atom_of_its_element": {"Zn 3d": 0.004}}, "structure": {"cell": {"a": 8.286, "c": 6.781}, "sites": [["Mg", "2b", "1/3", "2/3", 0], ["Mg", "6c", 0.1244, 0.8756, 0.0575], ["Mg", "6c", 0.4632, 0.5368, 0.3513], ["Zn", "6c", 0.2209, 0.7791, 0.6741]], "relaxed_in": "r²SCAN", "starting_structure": "a calculated one from the Alexandria database"}, "ground_state": {"method": "r²SCAN", "program": "our DFT code", "energy_above_hull_meV_per_atom": 43, "magnetic_order": "none"}, "notes_on_the_results": {"notes": ["Within 1.5 eV of the Fermi level the density of states, per eV and atom and averaged over about 0.1 eV, is highest (0.42) at −0.80 eV. Within 1.5 eV of the Fermi level it is lowest (0.30) at +0.10 eV.", "The rest of the states lies in shells that aren't named, such as most elements' outer s, or in no orbital, as between the atoms. At the Fermi level it is so large that the named shells are a poor description. Most metals' empty p shells aren't projected on, so their neighbours' counts and shares take in part of that weight."]}, "run_times": {"this_property": ["Our DFT code, r²SCAN single point with density of states (20 atoms, 150 k-points, 810-point k-mesh for the density of states): 81 s on 16 vCPUs (Intel Xeon)."]}}